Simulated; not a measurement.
{"formula": "CaZrO3", "space_group": "Pm-3m", "property": "relaxed structure and ground state", "method": {"name": "PBEsol", "program": "dft", "in_general": "The crystal is relaxed with density functional theory in a plane-wave PAW code, using PBEsol, a GGA functional, with spin. DFT starts from a learned potential's guess (PET-MAD or PET-OMat) where that lies near the starting structure, and from the starting structure too where the guess goes far. A few collinear magnetic orders are tried wherever a moment survives, and the relaxation keeps the starting symmetry unless such an order lowers it. All this is at 0 K, for perfectly ordered crystals, without zero-point energy, spin–orbit coupling, a Hubbard U or long-range dispersion forces."}, "structure": {"cell": {"a": 4.098}, "sites": [["Ca", "1a", 0, 0, 0], ["Zr", "1b", 0.5, 0.5, 0.5], ["O", "3c", 0, 0.5, 0.5]], "relaxed_in": "PBEsol", "starting_structure": "a calculated one from the Materials Project", "before_relaxation": {"space_group": "Pm-3m", "cell": {"a": 4.137}, "sites": [["Ca", "1a", 0, 0, 0], ["Zr", "1b", 0.5, 0.5, 0.5], ["O", "3c", 0, 0.5, 0.5]]}}, "values": {"volume_Å3_per_atom": 13.76, "density_g_per_cm3": 4.33, "formation_energy_eV_per_atom": -3.185, "band_gap_eV": 3.29, "least_direct_gap_eV": 3.57, "magnetic_order": "none"}, "notes_on_the_results": {"notes": ["Relaxed CaZrO₃: space group Pm-3m, 5 atoms in the primitive cell, 13.76 Å³ per atom, 4.33 g/cm³", "Neighbours: Ca has 12 O at 2.90 Å [CaO₁₂ cuboctahedron]. Zr has 6 O at 2.05 Å [ZrO₆ octahedron]. O has 2 Zr at 2.05 Å (180° apart) and 4 Ca at 2.90 Å. The shortest Ca–Zr distance is 3.55 Å.", "Formation energy: −3.185 eV per atom, from fcc Ca (space group Fm-3m), hcp Zr (space group P6_3/mmc) and O₂ molecules.", "Magnetism: no moments survive from a start with parallel spins.", "Band gap (PBEsol): 3.29 eV, indirect, from R to Γ. The least direct gap is 3.57 eV, at Γ."], "on_the_method": {"caveats": ["At room temperature the crystal is orthorhombic, so a measurement may be of that form and not of this one."]}}, "run_times": {"this_calculation": ["The learned potential PET-MAD, first guess at the structure, which DFT may not use (5 atoms): 21 s on 4 vCPUs (AMD EPYC).", "PBEsol single point, 2 runs (5 atoms): 8 s (128 k-points, spin-polarised) and 8 s (9×9×9 k-mesh) on 4 vCPUs (Intel Xeon).", "PBEsol relaxation (5 atoms, 128 k-points, 4 steps): 10 s on 4 vCPUs (Intel Xeon).", "PBEsol single point with band energies, 2 runs (5 atoms, 128 k-points): 5 s (bands at 4 k-points) and 9 s (bands at 49 k-points) on 4 vCPUs (Intel Xeon).", "Together these used 4.1 vCPU-minutes."]}}